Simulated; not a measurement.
{"material": "amorphous AlYO₃ on Si", "family": "amorphous insulators on silicon, germanium and other cubic channels", "design": {"channel": "Si", "host": "Y", "guest": "Al", "share": 0.5, "nitrogen": 0}, "what": "band alignment of amorphous AlYO₃ and Si(001), as the mean of 10 stacks", "method": "A stack is periodic, with two abrupt interfaces on Si(001), and has no native oxide, interlayer, hydrogen or fixed charge. The insulator has just enough extra anions to take the electrons of the faces' cut bonds. The insulator was melted and quenched between the faces by the learned potential PET-MAD, with every mass set to 25 u, under restraints that keep the channel whole, its back bonds free of anions, the anions apart and the film unpolarised. Then r²SCAN relaxed it for up to about eight steps at one k-point, with the channel's inner planes held, and lined up the two sides by the potentials at their atoms. The insulator's edges are medians over 6 cells of the glass alone, which PET-MAD quenched and r²SCAN relaxed. They are from PBE0 with 1/ε∞ of exact exchange, in one snapshot of PET-MAD's zero-point and 300 K vibrations. The channel's edges are HSE06's at r²SCAN's lattice, with the valence edge raised as spin–orbit coupling raises r²SCAN's. The code is our DFT code, but for the channel's lattice and spin–orbit shift and the glass's ε∞, which are VASP's. The optical permittivity is from r²SCAN in VASP.", "check_against_measurements": {"summary": "This method failed its check, against internal photoemission from one group on 12 channels and photoemission from seven groups on silicon. Between channels, a change in the insulator's conduction edge over the channel's valence edge was 0.68 eV off (root mean square), where 0.5 was allowed and predicting no change gives 0.70. A change of insulator was 0.69 eV off for electrons, against 0.64, and 0.87 for holes, against 0.92. Without silica, both were about twice as far off as predicting no change. Against internal photoemission, the conduction edges of insulators other than silica lay 0.5 eV too low on silicon, on average, and 0.5 eV too high on germanium. Barriers for holes were 0.7 eV too high on average, and Al₂O₃'s and HfO₂'s on silicon 0.9 to 2.3 eV too high. Nine of the alloy channels weren't compared, SiGe among them. The channel's gap, which the barrier for electrons subtracts, is unchecked, as are the density, the permittivity and the bonds.", "properties": {}}, "caveats": ["The potential feels no long-range field, and it sets where the ions near the interface end up, and so the interface's dipole. Melting eight pairs again in r²SCAN moved their mean barriers by up to 0.7 eV, and the standard errors leave that out.", "A stack has a gap if r²SCAN gives it over 0.3 eV at its one k-point. The others are averaged in, and the mean is unsound if they are the majority.", "By our own rule, a cell is partly crystallised if its cations' strongest Bragg peak is over half a perfect crystal's. Glassy ones have 0.15 to 0.4 of it, and some lie between.", "The hybrid's gaps of these glasses can miss those of real films by about 2 eV either way. Silica's is 9.9 eV against a measured 8.9 (Afanas'ev and Stesmans, 2000)."], "against_photoemission": "This very pair wasn't compared. In the check's Al₂O₃ on Si, the insulator's conduction edge over the channel's valence edge is 1.37 eV below the median of 4 series of measurements (whose values span 0.6 eV), and the barrier for holes is 1.87 eV above the median of 6 series of measurements (whose values span 1.0 eV). In the check's Al₂Hf₂O₇ on Si, the insulator's conduction edge over the channel's valence edge is 0.76 eV below one group's measured value, and the barrier for holes is 1.77 eV above one group's measured value. In the check's AlLaO₃ on Si, the insulator's conduction edge over the channel's valence edge is within 0.1 eV of one group's measured value, and the barrier for holes is 0.36 eV above what follows from that group's gap of the insulator. In the check's Y₂O₃ on Si, the insulator's conduction edge over the channel's valence edge is 0.13 eV below the median of 2 series of measurements (whose values span 0.4 eV), and the barrier for holes is 0.14 eV below the median of 2 series of measurements (whose values span 0.8 eV). This design may miss by another amount.", "percent_of_stacks_with_a_gap": 100.0, "channel_gap_ev": 1.117, "values": {"electron_barrier_ev": 1.687, "hole_barrier_ev": 3.614, "insulator_gap_ev": 6.418, "density_g_cm3": 4.063, "optical_permittivity": 3.221}, "standard_errors_of_sampling": {"electron_barrier_ev": 0.145, "hole_barrier_ev": 0.139, "insulator_gap_ev": 0.089, "density_g_cm3": 0.043, "optical_permittivity": 0.025}, "standard_deviation_between_stacks_ev": 0.406, "with_the_glass_edges_from": {"r2scan": {"electron_barrier_ev": 1.05, "hole_barrier_ev": 2.195}, "hse06": {"electron_barrier_ev": 1.287, "hole_barrier_ev": 2.964}, "dielectric_dependent_pbe0_at_rest": {"electron_barrier_ev": 1.812, "hole_barrier_ev": 3.736}}, "partly_crystallised_but_counted_with_the_rest": {"stacks": "0 of 10", "cells_of_the_glass": "0 of 6"}, "definitions": "The barrier for holes is the channel's valence edge less the insulator's, and that for electrons is the insulator's conduction edge less the channel's. By our own rule, the glass's valence edge passes over one filled level for every 20 anions, which in oxides usually puts it 0.2 to 0.7 eV under the highest, and with nitrogen can put it further. Its conduction edge passes over up to as many empty levels that are spread over fewer than ten atoms.", "run_times": ["r²SCAN and HSE06 on the channel's crystal in our DFT code (8 atoms): 26 s on 16 vCPUs (Intel Xeon).", "melt, quench and vibrations of the glass with PET-MAD, 6 runs (110 atoms): 1,494 to 2,301 s each on 4 vCPUs (AMD EPYC).", "r²SCAN relaxation of the glass in our DFT code, 6 runs (110 atoms): 90 to 662 s each on 16 vCPUs (AMD EPYC, Intel Xeon).", "levels of the glass in our DFT code, once with HSE06 and twice with dielectric-dependent PBE0, 6 runs (110 atoms): 173 to 328 s each on 16 vCPUs (AMD EPYC, Intel Xeon).", "melt and quench of the insulator on the channel with PET-MAD, 10 runs (224 atoms): 811 to 1,149 s each on 16 vCPUs (AMD EPYC, Intel Xeon).", "r²SCAN relaxation of the stack in our DFT code, 10 runs (224 atoms): 106 to 423 s each on 16 vCPUs (AMD EPYC, Intel Xeon)."]}